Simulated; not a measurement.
{"formula": "Ca2AlTiSi2O9F", "space_group": "P1", "property": "surface energy and band edges", "of": {"face": "(1 1 0)", "terminations": ["2 O, with 2 O at 0.54 Å and Ca2AlTiSi2OF at 1.13 Å beneath it as cut", "2 O, with 2 O at 0.53 Å and Ca2AlTiSi2OF at 1.12 Å beneath it as cut"]}, "method": {"name": "r²SCAN on a slab, with HSE06 for the band edges that are marked so", "program": "dft", "known_error": "In our tests on ten faces, ionisation energies were on average 0.4 eV off in HSE06 and 0.8 in r²SCAN, and up to 1.1 and 1.7 too low (MgO), and seven faces' affinities 0.3 and 0.4 eV off on average, and up to 0.9 and 1.2; the surface energy is untested."}, "notes": ["The band edges are the crystal's own, and leave out the face's states in the gap, which either side may hold.", "The cut breaks 6.6 Ca–O (2.37 to 2.42 Å), 3.3 Al–O (1.90 to 1.91 Å) and 3.3 Ti–O (1.96 Å) bonds per nm², for the two new faces together.", "The slab's two sides differ, so its energy and stress are their means, and any pair of numbers is in the order of the terminations.", "The slab is bare and stoichiometric. A learned potential (PET-OMat) chose its cut and starting positions, from which r²SCAN relaxed it, with its middle held. A reconstruction may have been missed.", "The remaining notes are on the crystal's structure and ground state.", "In a wide-gap oxide of Ti, V, Nb, Ta, Mo or W, the gap in r²SCAN is typically 0 to 15% below the measured edge of absorption, by our tests."], "caution": "The crystal's structure or ground state is in some doubt; see the notes after the results.", "structure": {"cell": {"a": 5.358, "b": 5.423, "c": 7.043, "alpha": 104.78, "beta": 104.12, "gamma": 105.8}, "sites": [["Ca", "1a", 0, 0, 0], ["Ca", "1a", 0.3387, 0.6746, 0.5297], ["Al", "1a", 0.6697, 0.3357, 0.7703], ["Ti", "1a", 0.6754, 0.3291, 0.2452], ["Si", "1a", 0.3473, 0.6474, 0.0104], ["Si", "1a", 0.9886, 0.0255, 0.5226], ["O", "1a", 0.0405, 0.5762, 0.8498], ["O", "1a", 0.2966, 0.0979, 0.6802], ["O", "1a", 0.3574, 0.4466, 0.1506], ["O", "1a", 0.4187, 0.9559, 0.1724], ["O", "1a", 0.5619, 0.6423, 0.8804], ["O", "1a", 0.7423, 0.2687, 0.0132], ["O", "1a", 0.772, 0.0322, 0.6495], ["O", "1a", 0.9148, 0.7136, 0.3686], ["O", "1a", 0.983, 0.2259, 0.3832], ["F", "1a", 0.5948, 0.4032, 0.5255]], "relaxed_in": "r²SCAN", "starting_structure": "a calculated one from the Materials Project", "slab": {"atoms": 96, "thickness_A": 17.8, "surface_cell": {"a": 7.04, "b": 8.6, "gamma": 89.5}}}, "values": {"mean_surface_energy_J_per_m2": 0.93, "ionisation_energy_eV": [7.53, 7.63], "electron_affinity_eV": [3.67, 3.76], "ionisation_energy_hse06_eV": [8.32, 8.42], "electron_affinity_hse06_eV": [3.09, 3.19], "filled_surface_states_above_valence_top_eV": 0.93, "mean_tensile_surface_stress_averaged_over_directions_N_per_m": 2.1, "outer_atoms_move_out_from_slab_middle_A": [{"O": -0.16}, {"O": {"least": -0.19, "greatest": -0.07}}]}, "ground_state": {"method": "r²SCAN", "program": "dft", "energy_above_hull_meV_per_atom": 0, "magnetic_order": "none"}, "notes_on_the_results": {"notes": ["The remaining notes are on the crystal's structure and ground state.", "Learned potentials relaxed some other structures of this formula and put them higher, and DFT didn't calculate them, so one may still be lower."]}, "run_times": {"this_property": ["The learned potential PET-OMat, first guess at the structure, which DFT may not use (16 atoms): 13 s on 4 vCPUs (Intel Xeon).", "The learned potential PET-OMat, screening and relaxations of candidate slabs, 5 runs (at most 128 atoms): from 3.9 min (1 face) to 19 min (17 faces) on 16 vCPUs (AMD EPYC), summing to 38 min.", "r²SCAN single point, 12 runs: from 16 s (64 atoms, 4 k-points, cell with vacuum) to 4.8 min (80 atoms, 88 k-points, cell with vacuum) on 16 vCPUs, summing to 17 min.", "r²SCAN single point, 6 runs (16 atoms): from 14 s (60 k-points) to 3.3 min (1,120 k-points) on 4 vCPUs, summing to 4.7 min.", "r²SCAN relaxation in a fixed cell (64 atoms, 6 k-points, cell with vacuum, 6 steps): 1.9 min on 4 vCPUs (Intel Xeon 6975P-C).", "r²SCAN relaxation in a fixed cell (96 atoms, 6 k-points, cell with vacuum, 7 steps): 60 s on 16 vCPUs (AMD EPYC).", "r²SCAN single point with band energies (96 atoms, 9 k-points, bands at 20 k-points, cell with vacuum): 1.9 min on 16 vCPUs (AMD EPYC).", "r²SCAN single point with band energies, 2 runs (16 atoms, bands at 1 k-point): 12 s (36 k-points) and 16 s (48 k-points) on 4 vCPUs (AMD EPYC).", "HSE06 single point with band energies (16 atoms, 36 k-points, bands at 3 k-points): 22 s on 16 vCPUs (AMD EPYC).", "HSE06 single point (64 atoms, 4 k-points, cell with vacuum): 55 s on 16 vCPUs (AMD EPYC).", "Together these used 16 vCPU-hours.", "These runs were for 6 cuts of its faces together."]}}